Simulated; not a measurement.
{"formula": "Na2PdF4", "space_group": "P2_1/c", "property": "Seebeck coefficient against doping and temperature", "of": {"carriers": "electrons"}, "method": {"name": "Boltzmann equation at a constant relaxation time, on HSE06's bands with spin–orbit coupling, as our own script fitted them to its levels and r²SCAN's", "program": "The DFT code and BoltzTraP2 26.3.1", "known_error": "In our only tests with gaps over 1 eV in r²SCAN, on three oxides and TiCoSb, whose gaps reach 2.2 eV, it fell short of all 14 measured coefficients, typically by a third. Our checks add no k-points between the lines that a note describes, so a value can occasionally be off by several times what they show, above all where many bands cross near an edge, as in a supercell."}, "notes": ["Each mass is that of one parabolic band with as many electrons and the same conductivity or Seebeck coefficient.", "While one sign of carrier conducts, the coefficient depends on how the relaxation time changes with energy, and not on its length. The second set of values has scattering in proportion to the density of states, which in doped crystals missed measurements by more, nearly always falling short, and sometimes had the wrong sign.", "Doping only moves the Fermi level in the static crystal's bands, which is crude at 10²¹ per cm³. Phonon drag and polarons are left out, and whether the crystal can be so doped or so heated isn't calculated.", "The remaining notes are on the crystal's structure and ground state.", "In our tests on compounds of Rh, Ir, Pd, Pt or Au with oxygen or a halogen, the gap in r²SCAN was typically 30 to 50% narrower than HSE06's, which may itself be too wide."], "caution": "Some of these results are doubtful; see the notes after them.", "values": {"net_doping_per_cm3": [1e+18, 1e+19, 1e+20, 1e+21], "seebeck_coefficient_microvolt_per_K": {"300 K": [-856, -657, -458, -257], "600 K": [-865, -667, -468, -266], "900 K": [-866, -667, -468, -267]}, "seebeck_coefficient_with_scattering_by_density_of_states_microvolt_per_K": {"300 K": [-872, -674, -475, -274], "600 K": [-878, -679, -481, -279], "900 K": [-875, -677, -478, -276]}, "seebeck_coefficient_by_axis_microvolt_per_K": {"best conducting": {"300 K": [-854, -655, -456, -255], "600 K": [-862, -664, -465, -263], "900 K": [-863, -665, -466, -264]}, "second": {"300 K": [-889, -691, -493, -298], "600 K": [-908, -710, -511, -310], "900 K": [-898, -699, -500, -298]}, "third": {"300 K": [-864, -666, -467, null], "600 K": [-863, -665, -466, -264], "900 K": [-864, -666, -467, -265]}}, "conductivity_over_relaxation_time_1e18_per_ohm_m_s": {"300 K": [0.0019, 0.019, 0.19, 1.9], "600 K": [0.0014, 0.014, 0.14, 1.4], "900 K": [0.0011, 0.011, 0.11, 1.0]}, "conductivity_over_relaxation_time_by_axis_1e18_per_ohm_m_s": {"best conducting": {"300 K": [0.0054, 0.054, 0.54, 5.3], "600 K": [0.0039, 0.039, 0.39, 3.8], "900 K": [0.0029, 0.029, 0.29, 2.8]}, "second": {"300 K": [0.00025, 0.0025, 0.025, 0.26], "600 K": [0.00027, 0.0027, 0.027, 0.27], "900 K": [0.00024, 0.0024, 0.024, 0.24]}, "third": {"300 K": [0.00011, 0.0011, 0.011, null], "600 K": [8.1e-05, 0.00081, 0.008, 0.078], "900 K": [6.1e-05, 0.00061, 0.0061, 0.059]}}, "fermi_level_above_the_conduction_band_bottom_eV": {"300 K": [-0.22, -0.16, -0.1, -0.03], "600 K": [-0.46, -0.34, -0.22, -0.1], "900 K": [-0.71, -0.53, -0.35, -0.17]}, "conductivity_mass_in_electron_masses": {"300 K": [15, 15, 15, 15], "600 K": [20, 20, 20, 21], "900 K": [26, 26, 26, 27]}, "seebeck_mass_in_electron_masses": {"300 K": [16, 16, 16, 16], "600 K": [8.9, 8.9, 8.9, 8.4], "900 K": [6.0, 5.9, 5.9, 5.6]}, "highest_power_factor_over_relaxation_time_1e10_W_per_m_K2_s": {"300 K": 12, "600 K": 9.8, "900 K": 7.4}, "doping_at_that_power_factor_per_cm3": {"300 K": 1e+21, "600 K": 1e+21, "900 K": 1e+21}, "seebeck_coefficient_at_that_power_factor_microvolt_per_K": {"300 K": -257, "600 K": -266, "900 K": -267}, "gap_of_these_bands_eV": 3.62}, "structure": {"cell": {"a": 3.396, "b": 5.581, "c": 9.929, "beta": 93.99}, "sites": [["Na", "4e", 0.2795, 0.0437, 0.3488], ["Pd", "2a", 0, 0, 0], ["F", "4e", 0.2153, 0.1942, 0.5738], ["F", "4e", 0.2166, 0.6796, 0.661]], "relaxed_in": "r²SCAN", "starting_structure": "a calculated one from the Materials Project"}, "ground_state": {"method": "r²SCAN", "program": "dft", "energy_above_hull_meV_per_atom": 0, "magnetic_order": "none"}, "notes_on_the_results": {"notes": ["The electrons are so heavy that they may hop rather than move in bands, which the calculation assumes.", "The bands are r²SCAN's, corrected by a fit to HSE06's own levels at 41 k-points. Near the edges the fit misses a point that is left out of it by about 3 meV, on average.", "The bands have a gap of 3.62 eV, against a gap of 1.72 eV in r²SCAN with spin–orbit coupling.", "Within 0.3 eV of their bottom, the conduction bands have minima at the zone-boundary point k = (0, 0.5, 0) (one valley, shared by 2 bands). Here k is in the reciprocal axes of the conventional cell. Valleys with a barrier of under 15 meV between them count as one. Where two bands cross, the interpolation can make the crossing look like a valley.", "The sums count the calculated bands' states within 1.2 eV of the band edges, with BoltzTraP2's limit on the Fermi function's argument (fd._FD_XMAX) set to 60. For the second set, our script finds the mean squared velocity at each energy in bins of 0.005 meV, on up to eight randomly shifted k-meshes.", "BoltzTraP2 interpolated the bands from 543 k-points that symmetry leaves distinct, and misses further points near the edges by about 1 meV. The crystal's lattice planes lie up to 9.9 Å apart, so each k-point near a band edge was put on a line of 12 across the zone, at right angles to those planes. As a check, the sums were repeated with lines of half as many, and with a Fourier series that is smoother from one line to the next, each time with other random shifts. That changes the given tables of Seebeck coefficients and conductivities by 3% or less, with a coefficient's size taken as at least 86 μV/K and at most 500. The values along an axis are null wherever it conducts under 2% as well as the best, since the fit's errors of a few meV can exceed the bands' own dispersion along it.", "The values without an axis are for grains of all orientations side by side. In so low a symmetry the axes are the conductivity's principal ones, which are found anew at each doping and temperature. It can conduct under 5% as well along the second and along the third as it does at best, so the coefficient there is of little use.", "The highest power factor is sought among the dopings of 10¹⁷ to 10²¹ per cm³ that give the coefficient the carriers' own sign, and leave the Fermi level within 0.5 eV of the gap. At 300, 600 and 900 K it is still rising at one of those limits."]}, "run_times": {"this_property": ["r²SCAN+SOC single point with band energies, 5 runs (14 atoms, 48 k-points): from 8 s (bands at 11 k-points) to 23 s (bands at 77 k-points) on 16 vCPUs, summing to 75 s.", "Gaussian-process model of a hybrid's correction to the bands, 3 runs: 1 s each on 4 vCPUs (AMD EPYC), summing to 3 s.", "HSE06+SOC single point with band energies, 2 runs (14 atoms, 24 k-points, light settings): 71 s (bands at 12 k-points) and 2.3 min (bands at 18 k-points) on 16 vCPUs (Intel Xeon).", "r²SCAN+SOC single point with band energies, 3 runs (14 atoms, 48 k-points): from 50 s (bands at 117 k-points) to 52 s (bands at 116 k-points) on 16 vCPUs (Intel Xeon), summing to 2.6 min.", "BoltzTraP2, band interpolation and Boltzmann transport, 3 runs (14 atoms, 10 bands): from 12 s (276 irreducible k-points) to 22 s (543 irreducible k-points) on 4 vCPUs (AMD EPYC), summing to 53 s.", "BoltzTraP2, band interpolation and search for valleys (14 atoms, 10 bands, 199 irreducible k-points): 4 s on 4 vCPUs (AMD EPYC).", "Together these used 2.0 vCPU-hours."]}}